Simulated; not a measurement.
{"formula": "TiZn3Ga3", "space_group": "R-3m", "property": "optical response and colour of a metal", "method": {"name": "r²SCAN", "program": "dft", "known_error": "In our tests on 21 metals, its reflectance near 633 nm missed the measured one by 4 percentage points in the median, but by 19 to 28 in copper, TiN and AuAl₂, and in an earlier test by 38 in VN."}, "notes": ["The spectrum is that of independent particles, without local fields or spin–orbit coupling. The free electrons' damping isn't calculated, but taken as 0.1 eV. The transitions between bands are smeared by 0.1 eV, and their lifetimes, which would smooth peaks and dips, are left out.", "A reflectance is a flat surface's at normal incidence, and the colour is that of its mirror reflection in daylight. They and ε are means over polarisations. The film is free-standing and has that mean ε, and the sunlight is AM1.5G. The sphere is far smaller than the wavelength, and a value for a range is a mean over photon energy. The dip is the lowest clear local minimum from 390 to 750 nm, and its place is only rough.", "The lowest plasmon is taken as the first energy at which ε₁ rises through zero with an ε₂ under 2, or under 5 if that zero is sharp. The strongest peak of energy loss can lie far higher. Over 8 eV ε₁ often grazes zero, so the plasmon can be many eV wide, and another zero could have counted. Its energy hasn't been tested against measurement."], "values": {"unscreened_plasma_energy_of_free_electrons_eV": 5.01, "least_unscreened_plasma_energy_over_polarisations_eV": 4.55, "polarisation_of_plasmon_and_onset": "across c", "lowest_plasmon_eV": 13.87, "interband_onset_eV": null, "reflectance_percent": {"450 nm": 54, "550 nm": 55, "633 nm": 56, "650 nm": 56}, "permittivity_at_633_nm": {"ε1": 5.0, "ε2": 26}, "dip_in_reflectance": {"wavelength_nm": 750, "reflectance_percent": 50}, "interband_ε2": {"0.5 eV": 31, "0.75 eV": 42, "1 eV": 35, "1.25 eV": 24, "1.5 eV": 19, "2 eV": 25, "3 eV": 25, "5 eV": 8.4}, "colour_CIELAB": {"L*": 79, "a*": -1, "b*": -1, "C*": 1}, "sunlight_absorbed_by_an_opaque_piece_percent": 41, "daylight_through_a_10_nm_film_percent": 16, "width_of_hyperbolic_range_eV": 0.0, "absorption_of_a_small_sphere_in_water_um2_per_um3": {"400 to 700 nm": 9.9, "700 to 1350 nm": 5.2}, "mean_interband_ε2_from_800_to_2500_nm": 31}, "structure": {"cell": {"a": 5.362, "c": 13.885}, "sites": [["Ti", "3a", 0, 0, 0], ["Zn", "9d", 0.5, 0, 0.5], ["Ga", "9e", 0.5, 0, 0]], "relaxed_in": "r²SCAN", "starting_structure": "a calculated one, made by putting other elements into a structure from the Materials Project or the Crystallography Open Database and relaxing it with the learned potential PET-OMat"}, "ground_state": {"method": "r²SCAN", "program": "dft", "energy_above_hull_meV_per_atom": 19, "magnetic_order": "none"}, "notes_on_the_results": {"notes": ["The free electrons' plasma energy is 5.01 eV (5.2 across c and 4.6 along c). The plasmon is given for light polarised across c, where the crystal conducts best. That polarisation's ε₁ first rises through zero at 1.57 eV, but with an ε₂ of 19 that is too damped to count as a plasmon. The lowest zero that is sharp, or has little loss, is the plasmon at 13.87 eV.", "Up to 8 eV, the mean ε₂ of the transitions between bands has local peaks of 42 at 0.8 eV and 28 at 2.4 eV. For light polarised across c, the ε₂ of the transitions between bands is already over 1 at 0.3 eV, the lowest energy that is looked at, so no onset is given. A clear window, in which it stays under 1 just above the plasmon, is looked for only where the plasmon lies under 5 eV.", "Between 0.5 and 5 eV, a small sphere of it in water absorbs with its most prominent peak at 1.56 eV, where its cross-section for each volume is 7.6 μm² per μm³ and ε is −0.42 + 19i for the polarisation that absorbs most. By 5 eV that cross-section has risen further, to 46. The sphere's plasmon needs ε₁ near −3.5 and a small ε₂.", "From 0.92 eV to 1.57 eV, ε₁ is negative for one polarisation and positive for another, and that is the widest of several such stretches. But to count as hyperbolic it has to be larger in size than ε₂ in both, and no such range is 0.05 eV wide. Within that stretch it comes nearest at 1.31 eV, where ε is −10 + 24i across c and 10 + 23i along c."]}, "run_times": {"this_property": ["r²SCAN single point with independent-particle optics (7 atoms, 8×8×8 k-mesh, 87 bands, k·p interpolation between the k-points): 57 s on 4 vCPUs (AMD EPYC)."]}}